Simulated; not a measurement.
{"material": "amorphous Ta₆₀Al₂₄Ge₁₆ oxide", "family": "optical oxide films and glasses", "design": {"base": "Ta", "second": "Al", "second_percent": 24, "third": "Ge", "third_percent": 16, "fourth": null, "fourth_percent": 0}, "nominal_atomic_percent": {"Al": 7.55, "Ge": 5.03, "O": 68.55, "Ta": 18.87}, "method": "The learned potential PET-MAD-S 1.6 cooled 6 melts of about 99 atoms (starting temperature 3900 to 4400 K) at 85 to 97 K/ps, with its pressure corrected to DFT's, to 45% of their starting temperature, and then to 300 K in a few ps. r²SCAN+rVV10 then relaxed each glass's atoms and volume at 0 K. Springs kept the hot anions from pairing. So fast a quench leaves more disorder than a real glass has, and the composition may really crystallise or unmix. VASP then calculated the cells in r²SCAN+rVV10 at one k-point, without spin. A learned potential proposes how the ions follow a strain or a field, and directions in which it slides are pinned. That can leave one cell's modulus a fifth too high. The moduli are Voigt's averages, an upper bound. Neighbours are counted within 1.32 times the cation's usual distance to its three nearest anions, and their means are over the cations. The mean bond length averages each kind of bond's median. The formation energy is from the elements' crystals and molecules, with no correction. The electrons' responses are plain r²SCAN's. The spectrum is of independent electrons on a finer mesh, with the empty bands raised by HSE06's shift. Tauc's line is fitted where α is 30,000 to 200,000 per cm, and no gap is given where it ends well below the cells' lowest transitions. The index is at 633 nm, from ε∞ in a finite field, with that spectrum's dispersion.", "check_against_measurements": {"summary": "Against measurements on dense films and bulk glasses of oxides and oxynitrides, this method's mean error, and its root-mean-square error in a change, were: density 1% low and 5% (45 cases); Young's modulus 18% low and 21% (29 cases); index 1% high and 3% (34 cases); dielectric constant κ 3% low and 37% (76 cases); Tauc gap 13% low and 23% (31 cases, and 1 with no value). Over amorphous materials of all sorts, they were 1% high and 2% for 50 bond lengths, and 1% high and 13% for 53 coordination numbers. No formation energy or thermal conductivity was compared.", "properties": {"density": {"bar": "met", "least_change_taken_as_resolved": "12%"}, "Young's modulus": {"bar": "missed, with an error in a change of 21% (23% among films), against a bar of 11% and 64% for predicting no change", "least_change_taken_as_resolved": "26%"}, "refractive index": {"bar": "missed, with an error in a change of 4.1% among films, against a bar of 3.5% and 19% for predicting no change", "least_change_taken_as_resolved": "7%"}, "dielectric constant κ": {"bar": "missed, with an error in a change of 37% (45% among films), against a bar of 15% and 90% for predicting no change", "least_change_taken_as_resolved": "57%"}, "Tauc gap": {"bar": "missed, with an error in a change of 23%, against a bar of 9% and 39% for predicting no change", "least_change_taken_as_resolved": "26%"}, "mean bond length": {"bar": "missed, with an error in a change of 2.7% among films, against a bar of 2% and 22% for predicting no change", "least_change_taken_as_resolved": "4%"}, "mean coordination number": {"bar": "missed, with an error in a change of 13% (15% among films), against a bar of 10% and 69% for predicting no change", "least_change_taken_as_resolved": "17%"}}}, "density_g_per_cm3": {"mean": 6.343, "standard_error": 0.068, "cells": 6}, "youngs_modulus_gpa": {"mean": 96.671, "standard_error": 5.205, "cells": 6}, "refractive_index": {"mean": 1.962, "standard_error": 0.009, "cells": 4}, "static_dielectric_constant": {"mean": 14.763, "standard_error": 1.657, "cells": 4}, "tauc_gap_ev": {"mean": 4.807, "standard_error": 0.076, "cells": 4}, "mean_coordination": {"mean": 5.156, "standard_error": 0.029, "cells": 6}, "mean_bond_length_angstrom": {"mean": 1.899, "standard_error": 0.002, "cells": 6}, "formation_energy_ev_per_atom": {"mean": -2.861, "standard_error": 0.006, "cells": 6}, "neighbours": {"Al": {"O": {"number": 4.5, "median_distance_angstrom": 1.791}}, "Ge": {"O": {"number": 4.167, "median_distance_angstrom": 1.762}}, "O": {"Al": {"number": 0.488, "median_distance_angstrom": 1.791}, "Ge": {"number": 0.308, "median_distance_angstrom": 1.762}, "Ta": {"number": 1.567, "median_distance_angstrom": 1.959}}, "Ta": {"O": {"number": 5.679, "median_distance_angstrom": 1.959}}}, "spectrum": {"note": "Near and below the gap it includes the defect states that so fast a quench leaves.", "photon_energy_ev": [3.8, 4.3, 4.8, 5.3, 5.8, 6.3, 6.8, 7.3, 7.8], "epsilon_2": [0.0, 0.0, 0.011, 0.476, 1.686, 3.163, 4.263, 4.586, 4.33]}, "notes_on_the_results": {"remarks": ["HSE06's highest filled and lowest empty levels at Γ, which may be a defect's, lie 5.05, 4.68, 4.89, 4.86 eV apart in the cells. It puts the six levels on each side of the gap 1.10 eV further apart, on average, than r²SCAN does.", "Tauc's line is fitted to the cells' mean r²SCAN spectrum of independent electrons, raised by that much, where α is 30,000 to 200,000 cm⁻¹. α first reaches 10,000 cm⁻¹ at 5.05 eV and 100,000 cm⁻¹ at 5.50 eV.", "The cells' own indices are 1.978, 1.945, 1.946, 1.977, and those cells' mean density is 6.359 g/cm³."]}, "run_times": ["melt and quench on the learned potential PET-MAD-S 1.6, 6 runs (98 to 99 atoms): 4,242 to 9,562 s each on 4 vCPUs (AMD EPYC, Intel Xeon).", "r²SCAN+rVV10 relaxation in VASP, 6 runs (98 to 99 atoms): 467 to 1,214 s each on 16 vCPUs (AMD EPYC, Intel Xeon).", "r²SCAN response to a field in VASP, 4 runs (98 to 99 atoms): 1,089 to 2,087 s each on 16 vCPUs (AMD EPYC, Intel Xeon).", "r²SCAN+rVV10 force constants in VASP, 4 runs (98 to 99 atoms): 824 to 1,042 s each on 16 vCPUs (AMD EPYC, Intel Xeon).", "r²SCAN+rVV10 elastic constants in VASP, 6 runs (98 to 99 atoms): 1,402 to 2,928 s each on 16 vCPUs (AMD EPYC, Intel Xeon).", "HSE06 levels in VASP, 4 runs (98 to 99 atoms): 191 to 351 s each on 16 vCPUs (AMD EPYC, Intel Xeon).", "r²SCAN optical spectrum in VASP, 4 runs (98 to 99 atoms): 510 to 850 s each on 16 vCPUs (AMD EPYC, Intel Xeon)."]}